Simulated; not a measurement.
{"formula": "Cu2CdSiSe2S2", "space_group": "C2", "property": "point defect", "of": {"defect": "F on S's site"}, "method": {"name": "r²SCAN supercell at one k-point, searched from several starting structures in PBEsol, corrected for its size, and set against HSE06's band edges", "program": "VASP 6.6.1, with our DFT code for the band edges and the permittivity, and pydefect 0.10.1 for the correction"}, "notes": ["Charges from +1 to −1 were calculated, in a supercell of 48 atoms whose images lie 10.3 Å apart. There, at one mean-value k-point, away from Γ, VASP relaxed eleven defect structures with PBEsol, and then, with r²SCAN, the best at each charge that the defect held. A relaxation stops, often at its first step in the second functional, once it is predicted to gain under 4 meV more in the first or 8 meV in the second, and that gain is counted. One that runs out of steps may have up to 50 meV left. The size correction (after Kumagai and Oba) uses a static permittivity of 9.6 to 10.7 by axis.", "F₂ is taken as no richer than at 1000 K and 1 bar, and all else is at 0 K.", "Only the nearest neighbours are listed, so longer bonds may be left out.", "The remaining notes are on the crystal's structure and ground state.", "r²SCAN puts Cu's and Ag's filled d levels too high, so such a compound's gap is typically 0.6 to 1.1 eV too narrow, and can close."], "structure": {"cell": {"a": 11.878, "b": 5.59, "c": 5.598, "beta": 117.18}, "sites": [["Cu", "4c", 0.2504, 0, 0.2791], ["Cd", "2a", 0, 0.4972, 0], ["Si", "2b", 0, 0.018, 0.5], ["Se", "4c", 0.1342, 0.7866, 0.8546], ["S", "4c", 0.1269, 0.2277, 0.4059]], "relaxed_in": "r²SCAN", "starting_structure": "a calculated one from the Open Quantum Materials Database"}, "values": {"host_band_gap_eV": 1.86, "stable_charges": [1, -1], "transition_levels": [{"charges": "+1/-1", "above_valence_band_eV": 1.58, "below_conduction_band_eV": 0.28}], "formation_energy_with_fermi_level_at_valence_band_top_eV": {"+1": 0.55, "0": 2.37, "-1": 3.72}, "formation_energy_with_fermi_level_in_mid_gap_eV": 1.49, "growth_for_these_energies": {"favours_the_defect": "most", "chemical_potentials_from_elements_at_0_K_eV": {"F": -4.14, "S": -0.99}, "in_equilibrium_with": ["the phases into which the crystal would decompose, in its place", "solid CdSe from the Materials Project", "solid Cu₄Si from our own calculations", "solid Cd₄SiSe₆ from the Materials Project", "solid Cu₅Si₂S₇ (structure by analogy)", "solid Cu₂CdSiSe₄ from the Materials Project", "solid SiF₄ from the Materials Project"]}}, "ground_state": {"method": "r²SCAN", "program": "our DFT code", "energy_above_hull_meV_per_atom": 12, "magnetic_order": "none"}, "notes_on_the_results": {"notes": ["Aligned by the mean electrostatic potential, HSE06's valence-band top lies 0.65 eV below r²SCAN's, and its conduction-band bottom 0.13 eV above r²SCAN's, whose gap is 1.08 eV with the supercell's settings. Unless it is said below, a deep level stays put while those edges move, so its depth changes by that edge's shift.", "The level (+1/−1) takes more than one electron at once (negative U), and there the charge 0 lies 0.24 eV higher.", "At a charge of +1, it has 1 Si at 1.62 Å, where S had 1 Si at 2.16 Å, 2 Cu at 2.28 Å and 1 Cd at 2.56 Å (of which 2 Cu are now 3.38 to 3.47 Å away and 1 Cd is now 3.14 Å away), and lies 0.7 Å off the site, and 2 Cu atoms have moved 0.7 to 0.8 Å away from the defect's site. At a charge of −1, it has 2 Cu at 2.13 Å and 1 Cd at 2.29 Å, where S had 1 Si at 2.16 Å, 2 Cu at 2.28 Å and 1 Cd at 2.56 Å (of which 1 Si is now 3.06 Å away), and lies 1.0 Å off the site, and one Cd atom has moved 0.9 Å towards the defect's site.", "These energies put the crystal 12 meV per atom above its competing phases of other formulas, which is within the functional's error, so it is taken as level with them, which narrows the chemical potentials' range or fixes them.", "At a charge of −1 the defect can capture a hole from the valence-band top, which frees 1.35 eV. Its luminescence isn't settled, since with the atoms held the charge of 0 didn't stay on the defect, so these numbers are only for information. The atoms then rearrange, by 13.9 amu^½ Å in mass-weighted distance, and give 0.64 eV to phonons, so the emission peaks at 0.70 eV. Of that relaxation, 0.04 eV is the correction for the cell's size, mostly for the ions' polarisation beyond it. The motion and its forces are only those within the cell. An atom moves by 1.5 Å or more, so that distance is too long if a like site lies nearer. By the forces that set off that motion, the phonons' mean energy is 6 meV, and so the Huang–Rhys factor is 105. That makes the band 0.15 eV wide at half its height in the cold, and 0.43 eV at 300 K. The two states' parabolas cross 0.19 eV up, which is the classical barrier to capture without light. Any error in HSE06's gap passes into these energies. This capture is at the level (0/−1), 1.35 eV above the valence-band top and 0.52 eV below the conduction-band bottom. That isn't among the levels above, since the state at a charge of 0 misses being stable by 0.24 eV where it comes nearest. In that state, with one unpaired electron and 46% of the atoms' spin on one Cd, it has 1 Si at 1.63 Å and 1 Cd at 2.62 Å, where S had 1 Si at 2.16 Å, 2 Cu at 2.28 Å and 1 Cd at 2.56 Å (of which 2 Cu are now 3.23 to 3.29 Å away), and lies 0.8 Å off the site."], "on_the_method": {"known_error": "Twenty donors' levels were 0.15 eV from measured ones on average, but the seven deeper than 0.1 eV were 0.4 off and the worst 1.4; formation energies were 0.5 eV off for Schottky and Frenkel pairs, nearly all in halides, and a like calculation of neutral oxygen vacancies was 0.8 eV off."}}, "run_times": {"this_property": ["Our DFT code, r²SCAN single point (8 atoms, 60 k-points): 9 s on 4 vCPUs (Intel Xeon 6975P-C).", "Our DFT code, HSE06 single point with band energies (8 atoms, 5×5×5 k-mesh, bands at 2 k-points): 2.1 min on 16 vCPUs (AMD EPYC).", "Our DFT code, r²SCAN single point with band energies (8 atoms, 128 k-points, bands at 4 k-points): 16 s on 4 vCPUs (AMD EPYC).", "Our DFT code, r²SCAN DFPT Γ-point phonons, permittivity and Born charges with their ground state (8 atoms, 128 k-points, 363-point k-mesh for the density and further k-points of its own for the field's response): 6.0 min on 4 vCPUs (Intel Xeon 6975P-C).", "pydefect, finite-size charge corrections, 11 runs: 3 to 4 s each on 4 vCPUs (AMD EPYC), summing to 38 s.", "Its runs, timed or not, include those on the perfect crystal, and any on an element, but not those behind its hull of competing phases."]}}